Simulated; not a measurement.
{"formula": "C24H16Au2N8Pt", "space_group": "P-1", "property": "electric field gradients and quadrupole couplings", "method": {"name": "r²SCAN+rVV10", "program": "dft", "known_error": "These runs use's own PAW data, which differ from the ground state's."}, "notes": ["The gradients are for atoms at rest. Vzz is the tensor's principal value of largest size. A coupling is the size of eQVzz/h, for the isotope's tabulated quadrupole moment Q (Stone, IAEA, INDC(NDS)-0833, 2021). A site's number counts its element's sites in the structure's order.", "Spin–orbit coupling is left out, which can move the gradients at and beside Pt and Au. In our tests it moved some heavy elements' by next to nothing, and Bi's in Bi₂Se₃ by over half.", "Our tests had no ²H, and no ¹⁴N in a molecule. Where water or a CH₃, NH₃ or NH₄ group turns, a measured coupling is an average, and can be far smaller."], "caution": "Some of these results are doubtful; see the notes after them.", "values": {"sites": {"Pt": {"Vzz_1e21_V_per_m2": null}, "Au": {"Vzz_1e21_V_per_m2": -90.2, "asymmetry": 0.09, "Vzz_axis": "towards a neighbouring C", "isotope": "197Au", "quadrupole_coupling_size_MHz": 1192, "highest_NQR_line_MHz": 597}, "C1": {"Vzz_1e21_V_per_m2": -3.38, "asymmetry": 0.99}, "C2": {"Vzz_1e21_V_per_m2": 3.43, "asymmetry": 0.12}, "C3": {"Vzz_1e21_V_per_m2": -2.58, "asymmetry": 0.71}, "C4": {"Vzz_1e21_V_per_m2": 4.44, "asymmetry": 0.1}, "C5": {"Vzz_1e21_V_per_m2": 3.23, "asymmetry": 0.2}, "C6": {"Vzz_1e21_V_per_m2": -2.53, "asymmetry": 0.68}, "C7": {"Vzz_1e21_V_per_m2": -3.39, "asymmetry": 0.98}, "C8": {"Vzz_1e21_V_per_m2": -5.58, "asymmetry": 0.01}, "C9": {"Vzz_1e21_V_per_m2": 3.27, "asymmetry": 0.2}, "C10": {"Vzz_1e21_V_per_m2": 3.8, "asymmetry": 0.21}, "C11": {"Vzz_1e21_V_per_m2": 4.39, "asymmetry": 0.09}, "C12": {"Vzz_1e21_V_per_m2": -5.59, "asymmetry": 0.01}, "N1": {"Vzz_1e21_V_per_m2": -2.89, "asymmetry": 0.33, "isotope": "14N", "quadrupole_coupling_size_MHz": 1.43, "highest_NQR_line_MHz": 1.19}, "N2": {"Vzz_1e21_V_per_m2": -2.86, "asymmetry": 0.32, "isotope": "14N", "quadrupole_coupling_size_MHz": 1.41, "highest_NQR_line_MHz": 1.17}, "N3": {"Vzz_1e21_V_per_m2": -8.87, "asymmetry": 0.02, "isotope": "14N", "quadrupole_coupling_size_MHz": 4.38, "highest_NQR_line_MHz": 3.31}, "N4": {"Vzz_1e21_V_per_m2": -8.86, "asymmetry": 0.01, "isotope": "14N", "quadrupole_coupling_size_MHz": 4.38, "highest_NQR_line_MHz": 3.29}, "H1": {"Vzz_1e21_V_per_m2": 2.62, "asymmetry": 0.08, "isotope": "2H", "quadrupole_coupling_size_MHz": 0.181, "highest_NQR_line_MHz": 0.14}, "H2": {"Vzz_1e21_V_per_m2": 2.78, "asymmetry": 0.04, "isotope": "2H", "quadrupole_coupling_size_MHz": 0.192, "highest_NQR_line_MHz": 0.146}, "H3": {"Vzz_1e21_V_per_m2": 2.61, "asymmetry": 0.03, "isotope": "2H", "quadrupole_coupling_size_MHz": 0.181, "highest_NQR_line_MHz": 0.137}, "H4": {"Vzz_1e21_V_per_m2": 2.66, "asymmetry": 0.08, "isotope": "2H", "quadrupole_coupling_size_MHz": 0.183, "highest_NQR_line_MHz": 0.141}, "H5": {"Vzz_1e21_V_per_m2": 2.68, "asymmetry": 0.07, "isotope": "2H", "quadrupole_coupling_size_MHz": 0.185, "highest_NQR_line_MHz": 0.142}, "H6": {"Vzz_1e21_V_per_m2": 2.69, "asymmetry": 0.07, "isotope": "2H", "quadrupole_coupling_size_MHz": 0.186, "highest_NQR_line_MHz": 0.143}, "H7": {"Vzz_1e21_V_per_m2": 2.7, "asymmetry": 0.04, "isotope": "2H", "quadrupole_coupling_size_MHz": 0.187, "highest_NQR_line_MHz": 0.142}, "H8": {"Vzz_1e21_V_per_m2": 2.67, "asymmetry": 0.01, "isotope": "2H", "quadrupole_coupling_size_MHz": 0.185, "highest_NQR_line_MHz": 0.139}}}, "structure": {"cell": {"a": 6.924, "b": 9.207, "c": 9.148, "alpha": 75.03, "beta": 77.1, "gamma": 79.98}, "sites": [["Pt", "1a", 0, 0, 0], ["Au", "2i", 0.3429, 0.0211, 0.161], ["C", "2i", 0.0908, 0.3007, 0.7852], ["C", "2i", 0.1322, 0.3949, 0.6404], ["C", "2i", 0.1579, 0.0884, 0.6797], ["C", "2i", 0.1809, 0.3339, 0.5115], ["C", "2i", 0.1966, 0.1781, 0.532], ["C", "2i", 0.202, 0.924, 0.7178], ["C", "2i", 0.2485, 0.7162, 0.9206], ["C", "2i", 0.2621, 0.2427, 0.129], ["C", "2i", 0.2881, 0.8377, 0.6111], ["C", "2i", 0.3405, 0.6256, 0.8191], ["C", "2i", 0.3553, 0.6859, 0.6624], ["C", "2i", 0.3934, 0.7983, 0.2316], ["N", "2i", 0.0957, 0.1512, 0.8042], ["N", "2i", 0.1738, 0.8604, 0.8716], ["N", "2i", 0.1963, 0.3686, 0.1249], ["N", "2i", 0.4022, 0.669, 0.2874], ["H", "2i", 0.0564, 0.3452, 0.8876], ["H", "2i", 0.1249, 0.5148, 0.6315], ["H", "2i", 0.2128, 0.4053, 0.3966], ["H", "2i", 0.2372, 0.673, 0.0434], ["H", "2i", 0.2428, 0.1268, 0.4336], ["H", "2i", 0.3062, 0.8887, 0.4888], ["H", "2i", 0.3989, 0.5096, 0.8635], ["H", "2i", 0.423, 0.617, 0.5802]], "relaxed_in": "r²SCAN+rVV10", "starting_structure": "a measured one from the Crystallography Open Database"}, "ground_state": {"method": "r²SCAN+rVV10", "program": "dft", "energy_above_hull_meV_per_atom": 256, "magnetic_order": "none"}, "notes_on_the_results": {"notes": ["In 10²¹ V/m², Vzz comes out as +13.7 (asymmetry 0.58) at Pt. That isn't given as a value, since it's what is left of large parts that cancel, on which our codes have disagreed.", "By Löwdin's projections in the DFT code, Au's d orbitals hold 9.52 electrons, and dxy + dx²−y² − (dxz + dyz)/2 − dz² is +0.37, with z along the axis of Vzz. These counts move charge from anions to cations, so they compare only between sites with like neighbours, and to about 0.03 electron. A positive imbalance makes Vzz more positive, but uneven p orbitals, which aren't counted, often outweigh it.", "The gradient at Au is less sure than the known error says. Those of linear gold(I) were 11 to 38% too small, and those of square-planar gold(III) up to 1.9 mm/s off, most of all where the measured one is near zero.", "Where the asymmetry is near 1, Vzz's sign and axis say little.", "The remaining notes are on the crystal's structure and ground state.", "In our tests on crystals of molecules, so narrow a gap in r²SCAN+rVV10 was typically 25 to 40% narrower than HSE06's."]}, "run_times": {"this_property": ["r²SCAN+rVV10 single point with electric field gradients (51 atoms, 80 k-points): 1.8 min on 4 vCPUs (Intel Xeon).", "r²SCAN+rVV10 single point (51 atoms, 80 k-points): 40 s on 16 vCPUs (AMD EPYC).", "Together these used 18 vCPU-minutes."]}}